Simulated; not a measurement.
{"property": "core-level binding energies and their shifts (XPS)", "surface": "bare bixbyite In₂O₃(111)", "species": "Cl2 (chlorine), after a reaction on the surface. It is split into Cl (bonded to the surface's O) and Cl (bonded to the surface's In). Within the adsorbate 1 Cl–Cl bond opened.", "structure_from": "r²SCAN+rVV10 in our DFT code relaxed it, after a search with a learned potential. That search was for the whole adsorbate and met this product on the way, so other products may lie lower, and the barrier to it wasn't calculated. In that functional it lies at -2.07 eV from the clean slab and the free adsorbate.", "series": ["Core levels of the products of the adsorption of chlorinating gases on bare bixbyite In₂O₃(111), changing the gas", "Core levels of the products of the adsorption of Cl2 on bare oxides, changing the oxide", "Core levels of the products of the adsorption of Cl2 on bixbyite In₂O₃(111), changing how the surface is ended"], "slab": "The slab was cut from the bulk crystal, with 3 trilayers, of which the lowest is held. Its back is bare and relaxed. Here its cell has 72 O, 48 In and 2 Cl in all, on 1.78 nm², which makes 0.56 of the added species per nm².", "definition": "A binding energy is the energy that takes one electron out of that atom's core shell, with the other electrons relaxed and the nuclei held, as in the main line of an X-ray photoelectron spectrum (XPS). It counts from the clean face's vacuum level, with the substrate's own lines held where they are on the clean face, as spectra are aligned in practice. A measured spectrum counts from the sample's Fermi level, and so lies several eV lower, so it's the distances between the lines here, the substrate's included, that compare with one. A shift is this line less the other, so that a positive one is a higher binding energy. Its initial-state part is the change in the depth of the shell's Kohn–Sham level without a hole, and its final-state part is the rest, which is negative where the hole is better screened. Satellites, multiplets and vibrations are left out.", "method": "Plane-wave PAW DFT in VASP 6.6.1, in r²SCAN, HSE06 and PBEsol, all on that one structure, with a cutoff of 450 eV, real-space projectors, Gaussian smearing of 0.05 eV, the Γ point, and the Coulomb kernel cut off across the vacuum. The PAW files are O, In_d and Cl_GW. Each energy is the difference of two self-consistent total energies, with and without the hole (ΔSCF). The hole is spherical and has no spin, and the rest of the core is frozen. The runs have no spin. The electron leaves the slab. Our own classical correction turns the thin slab, with a hole in every cell, into a thick solid with one hole. It treats the hole as a charge in a layered dielectric (after Komsa and Pasquarello, Phys. Rev. Lett. 110, 095505, 2013), whose permittivity is the slab's own answer to a field in r²SCAN. With a hole the bands' fillings are held, with few or no empty bands, so VASP's warnings of too few bands and of their order are expected. The energy is minimised until a step gains under 3 meV, or for at most 16 steps (twice, if those still gain over 30), in PBEsol from the ground state's orbitals, and then in each other functional from the last one's. That aims at the state which grows out of the ground state, though where the hole pulls an empty level down, electrons can drift into it. Charges are Bader's, from critic2, and count the hole's own. They're only a rough guide to a shift, since a hole makes its atom's basin swell, and the border between two atoms of one element moves easily. So a species' gain of Bader electrons overstates what the hole draws from the slab, most of all where its atom is bonded to the surface. A bond here is a distance within about 0.4 Å of the sum of two covalent radii.", "scale": "The calculation gives only differences, so each functional is made to match one measured line of each element, which no shift depends on: Cl 2p3/2 at 207.39 eV in HCl gas (as given by Beach, 1985); In 3d5/2 at 443.9 eV from the Fermi level in indium (as given by the X-Ray Data Booklet), with HSE06 made to match r²SCAN on InMe3 gas instead; O 1s at 539.9 eV in H2O gas (as given by Ozaki et al., 2016). ", "known_errors": "Our lab check was on OH, water and small molecules on oxides, half of them on TiO₂. r²SCAN missed 14 measured shifts between two lines of one element in one sample by 0.30 eV on average, or 11% of their mean size (HSE06 by 0.31 eV and PBEsol by 0.29 eV), and by 1.1 at most, and had the right sign in 14 of the 14 of 0.2 eV or more. It missed 4 distances between lines of unlike elements by 0.34 eV on average, or 0.16% (HSE06 by 0.26 eV and PBEsol by 0.53 eV), and by 0.5 at most. That met our own marks. It had no case like this one, with such a species on this sort of substrate, so these values' errors may be larger. The scale of In is set in a metallic crystal, and carries over to other materials less well. On such scales r²SCAN's binding energies of gases were off from measurements by -0.1 to +0.1 eV for Sn, -1.2 to -0.3 eV for Ti, -1.1 to -0.3 eV for Cr, +0.3 to +0.4 eV for Fe and +0.2 to +0.9 eV for Co (at most 0.3%), and no other element was tested. A distance between such a line and another element's has that error too, and shifts between like compounds should be surer. On the molecules by which we chose the PAW files, r²SCAN's shifts differed on average from those of all-electron PySCF, whose whole core relaxes, by 0.09 eV for Cl (3%; 7 molecules; 0.03 eV in the final-state part alone), 0.04 eV for In (2%; 3 molecules; 0.08 eV in the final-state part alone) and 0.03 eV for O (2%; 8 molecules; 0.05 eV in the final-state part alone). In tests on a few insulators and semiconductors, a line moved by 0.03 eV on average and 0.16 at most with the holes twice as far apart, at the same coverage (21 holes, in PBEsol); by 0.03 eV on average and 0.10 at most with a thicker slab (9 holes, in PBEsol); by 0.01 eV on average and 0.08 at most with a finer k-mesh (15 holes, in PBEsol); by 0.03 eV on average and 0.13 at most with a cutoff of 600 eV and exact projectors (9 holes, in r²SCAN). Between our thin slabs of one compound, the distance of the substrate's own lines from each other varies by up to about 0.4 eV (0.7 in SrTiO₃). No shift of a surface species from a free molecule was checked against measurements, and such a one also has the error of the face's vacuum level. The lines are for this coverage, and include the field of the species in the other cells. In three PBEsol tests outside metals, a quarter of the coverage moved a line by 0.14 to 0.37 eV, or 14 to 27% of the species' change to the vacuum level. A line also depends on its structure: bonds 0.02 Å shorter moved one molecule's Hf 4f by 0.22 eV.", "substrate": {"about": "Its own lines are of a hole on one atom near the clean slab's middle, which is only 4 Å under its outermost atoms, moved by their initial-state shifts to the mean of that element's atoms there.", "binding_energy_eV": {"In 3d5/2": {"r²SCAN": 449.37, "HSE06": 449.38, "PBEsol": 449.3}, "O 1s": {"r²SCAN": 534.94, "HSE06": 534.9, "PBEsol": 535.11}}, "standard_deviation_of_those_atoms'_levels_in_r²SCAN_eV": {"In": 0.1, "O": 0.14}, "electronic_permittivity_in_the_slab's_middle_in_r²SCAN": 4.5, "change_of_the_vacuum_level_from_the_clean_face's_in_r²SCAN_eV": 0.16}, "lines": [{"line": "Cl 2p3/2", "atom": "Cl1", "which_is": "Cl, bonded to 2 In of the surface", "atoms_like_it_with_itself": 1, "bond_lengths_ang": {"surface In": [2.63, 2.76]}, "height_over_the_clean_face's_outermost_heavy_atom_ang": 0.8, "binding_energy_eV": {"r²SCAN": 203.53, "HSE06": 203.5, "PBEsol": 203.54}, "shifts": [{"from": "free Cl2's Cl bonded to Cl", "eV": {"r²SCAN": -4.39, "HSE06": -4.39, "PBEsol": -4.37}, "initial-state_part_in_r²SCAN_eV": -2.07, "final-state_part_in_r²SCAN_eV": -2.32}], "in_r²SCAN": {"bader_charge_without_and_with_the_hole_e": [-0.67, 0.03], "species'_gain_of_bader_electrons_with_the_hole": 0.29, "correction_for_the_hole's_images_already_included_eV": 1.8}}, {"line": "Cl 2p3/2", "atom": "Cl2", "which_is": "Cl, bonded to O of the surface", "atoms_like_it_with_itself": 1, "bond_lengths_ang": {"surface O": [1.7]}, "height_over_the_clean_face's_outermost_heavy_atom_ang": 1.8, "rerun": "So r²SCAN and HSE06 were run again from r²SCAN's own ground state, which stops sooner, with less of that transfer, and those are the values here. Where a transfer is real, the first value may be the better one. PBEsol's correction for the images takes the new dipole too. At first r²SCAN gave 205.23 eV.", "doubt": "Its energy was slow to settle, probably as electrons drifted into a level that the hole pulls down. So every functional's value may include some or all of that transfer, and a measured line may be split, or lie higher. ", "binding_energy_eV": {"r²SCAN": 205.44, "HSE06": 205.63, "PBEsol": 205.36}, "shifts": [{"from": "free Cl2's Cl bonded to Cl", "eV": {"r²SCAN": -2.48, "HSE06": -2.27, "PBEsol": -2.55}, "initial-state_part_in_r²SCAN_eV": -0.46, "final-state_part_in_r²SCAN_eV": -2.02}], "in_r²SCAN": {"bader_charge_without_and_with_the_hole_e": [0.18, 0.55], "species'_gain_of_bader_electrons_with_the_hole": 0.63, "correction_for_the_hole's_images_already_included_eV": 1.81}}, {"line": "In 3d5/2", "atom": "In3", "which_is": "surface In bonded to 5 O, and to Cl of the species", "atoms_like_it_with_itself": 2, "bond_lengths_ang": {"O": [2.11, 2.14, 2.15, 2.19, 2.32], "species Cl": [2.63]}, "height_over_the_clean_face's_outermost_heavy_atom_ang": -0.9, "binding_energy_eV": {"r²SCAN": 449.6, "HSE06": 449.62, "PBEsol": 449.51}, "shifts": [{"from": "the substrate's own line", "eV": {"r²SCAN": 0.23, "HSE06": 0.23, "PBEsol": 0.21}, "initial-state_part_in_r²SCAN_eV": 0.14, "final-state_part_in_r²SCAN_eV": 0.09}], "in_r²SCAN": {"bader_charge_without_and_with_the_hole_e": [1.91, 2.32], "correction_for_the_hole's_images_already_included_eV": 1.68}}, {"line": "O 1s", "atom": "O4", "which_is": "surface O bonded to 3 In, and to Cl of the species", "atoms_like_it_with_itself": 1, "bond_lengths_ang": {"In": [2.31, 2.32, 2.36], "species Cl": [1.7]}, "height_over_the_clean_face's_outermost_heavy_atom_ang": 0.1, "binding_energy_eV": {"r²SCAN": null, "HSE06": null, "PBEsol": null}}], "agreement_of_the_functionals": {"shifts_whose_sign_they_agree_on": 3, "shifts_whose_sign_they_disagree_on": 0, "their_mean_span": "0.11 eV, or 5% of the shifts' mean size"}, "clean_face's_top_atoms'_binding_energies_in_r²SCAN_eV": ["O bonded to 3 In, 0.0 Å deep: 534.11", "In bonded to 6 O, 0.8 Å deep: 448.85", "In bonded to 6 O, 1.1 Å deep: 449.18", "In bonded to 5 O, 0.9 Å deep: 449.55", "O bonded to 4 In, 1.8 Å deep: 534.76", "O bonded to 3 In, 0.4 Å deep: 534.51", "O bonded to 3 In, 0.5 Å deep: 534.94"], "structure": {"about": "In Å, with z along the outward normal. The atoms with lines are numbered, and the rest of the species and the slab's nearest atoms follow.", "cell_ang": [[14.324, 0.0, 0.0], [-7.162, 12.405, 0.0], [0.0, 0.0, 20.0]], "atoms": ["Cl1 0.00 0.00 0.00", "Cl2 3.60 -0.46 0.97", "In3 1.78 0.96 -1.69", "O4 3.51 -0.23 -0.71", "O -0.04 1.54 -2.61", "O 1.78 3.03 -1.17", "O 1.68 -0.96 -2.66", "O 3.55 1.61 -2.80", "In 5.30 0.81 -1.73", "In 3.43 -2.17 -2.05", "In -1.90 0.78 -1.84", "O 5.14 -1.09 -2.89", "O -1.59 -1.42 -2.35", "In 0.17 -2.50 -2.11", "In -0.15 3.65 -1.72", "In 3.68 3.71 -1.89", "O 6.93 -0.28 -0.88", "O 4.99 -3.33 -1.22", "O 5.30 2.75 -0.85"]}, "run_times": ["the ground state of a slab in VASP, in PBEsol and then r²SCAN and then HSE06, with its answer to a field (122 atoms): 3,325 s on 16 vCPUs (AMD EPYC).", "a core hole of a slab in VASP, in PBEsol and then r²SCAN and then HSE06, 4 runs (122 atoms): 2,100 to 5,524 s each on 16 vCPUs (AMD EPYC).", "a core hole of a slab in VASP, in r²SCAN and then HSE06 (122 atoms): 3,827 s on 16 vCPUs (Intel Xeon)."]}